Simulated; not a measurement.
{"step": "O2* → 2 O*", "covered_by": "O*, 6 in the cell, or 6.0 a nm²", "face": "Rh(111)", "about": "Part of a network of reactions for the thermal atomic layer deposition of Rh on itself. The slab was cut from the crystal at rev-vdW-DF2's lattice (a = 3.811 Å), and is 6.6 Å thick, with its lowest 50% of atoms held. In rev-vdW-DF2's tests of this slab with Cl, CO and an adatom, a finer k-mesh than the energies' moved an energy of adsorption by up to 0.01 eV (0.6%), a wider cell (where the site was the same) by 0.04 eV (2.1%), and more held layers by 0.06 eV (3.0%), where the percentages are of those energies' mean size. The clean slab has no moment in rev-vdW-DF2, but r²SCAN+rVV10 has a magnetic state that is 3 meV an atom lower, which isn't used.", "method": "Plane-wave PAW DFT in our DFT code. rev-vdW-DF2 made the structures and vibrations, from starts that learned potentials proposed, and r²SCAN+rVV10, optB88-vdW and RPBE are single points on those structures. optB88-vdW is close kin to rev-vdW-DF2, so their agreement shows little. RPBE has no dispersion, so it binds large fragments too weakly, to the slab and to each other. A star marks what is adsorbed. Energies are electronic, with no zero-point energy unless they say so. PET-MAD ran with D3 dispersion. The slab is Rh64, with its lowest 32 atoms held, in a cell of 1.01 nm² by 22.5 Å, with a dipole correction. Its k-mesh is 2×2 shifted for structures and 3×3 shifted for energies, which are extrapolated from a Gaussian smearing of 0.2 eV. Each energy had a search for lower electronic states. rev-vdW-DF2's also tested for a magnet, and the other methods have spin only where it found one. In a bond or a structure the slab's atoms are marked (s) and the layer's (l), and z is from the slab's highest atom under the layer alone. Atoms count as bonded within 1.22 times the sum of their covalent radii plus 0.1 Å, and hollows of different stacking aren't told apart. Wavenumbers are with the slab held still, so by the reduced mass the stretch of a bond to one of its atoms is too low, by up to about half where that atom is much the lighter. The layer is held still too, so the stretch of a heavy atom's bond to one of its light atoms can be several times too low. The layer's copies are spectators, and whatever the equation names is added to them. Every structure has that same count, which stay whole on the slab but are arranged anew, and its energy is taken against the layer alone, as its own search arranged it, which needn't be the lowest way. What is added can squeeze the spectators into the rest of a small cell, which can cost more than on a wide face at this coverage. Only a metal atom that is added, bare or in a complex, may bond to spectators, and not if one of its ligands is their like. Any other bond to one counts as another species, and so as another step. Whether such a layer would form, or last at a process's temperature, isn't tested here. Each reactant and product is at its lowest found, in a cell of its own with the whole layer. But O2* was sought by landing the free molecule, so a lower form may lie behind a barrier. A path may pass through such a form, and the values still count from the given one.", "the_layer_alone_in_rev-vdW-DF2": {"copies_by_their_bonds": {"O to 3 Rh": 6}}, "search": "The learned potential PET-MAD began 18 scans and 40 guesses with the bonds half made, tried tops in 112 further arrangements of the spectators, and refined the lowest. DFT tried 3 of its lowest paths, and a lower one may exist. Moves between sites, of the spectators too, are taken to be faster than the step.", "known_errors": ["Against 15 barriers of small molecules on Ru, Rh, Ir and NiAl, derived from measurements (three are those of functionals that match molecular beams, one of them RPBE), the mean absolute error was 0.41 eV (46% of the mean size) in rev-vdW-DF2, 0.50 (55%) in r²SCAN+rVV10, 0.35 (39%) in optB88-vdW and 0.16 (18%) in RPBE. On average rev-vdW-DF2 put the 7 from the gas 0.56 eV (77%) too low, the 5 splittings on the surface 0.29 eV (31%) too low and the 3 recombinations 0.28 eV (22%) too high. In rev-vdW-DF2, 29 differences between them of over 0.2 eV (0.87 on average) were 58% off, and 86% had the right sign. So rev-vdW-DF2 missed our pass mark (0.2 eV and 25%, with differences under 50% off and 85% right in sign). RPBE met it. Trends between faces are barely tested. No measured case had a halogen, a precursor or a large ligand, or was on Mo or a silicide.", "That check is of clean faces. Among spectators only two values were checked, water's binding among O on Ru and CO's barrier to burning among O on Rh (with 0.44 of a layer, against the measured 0.5), and the mean absolute error was 0.18 eV (20% of the mean size) in rev-vdW-DF2, 0.33 (37%) in r²SCAN+rVV10, 0.18 (21%) in optB88-vdW and 0.27 (30%) in RPBE. These are too few for a pass.", "A lower arrangement may exist. A fragment that is no step's reactant has seldom had such a start.", "Of 161 random states and tops on covered faces, a search twice as long from another seed found one lower by over 0.1 eV for 29 (18%), by 1.12 eV at most, and only a higher one for 25. It found one for 1 of the 2 that had none.", "In 14 random cases with no spin in the narrower cells, VASP's r²SCAN+rVV10 gave the saddles' heights over their two ends within 0.008 eV of this program's on average (1.0% of their mean size), and 0.04 eV at worst."], "outcome": "The top is a saddle that was converged on DFT's forces, with a negative curvature along its mode. DFT relaxations from its two sides gave the structures before and after it. Those could stop at 0.05 eV/Å, so either may be a shelf and no true minimum.", "top_above_the_reactants_eV": {"covered": {"rev-vdW-DF2": 0.42, "r²SCAN+rVV10": 0.56, "optB88-vdW": 0.4, "RPBE": 0.43, "range": "0.16 eV, 35% of their mean size (0.16 eV without RPBE)"}, "clean": {"rev-vdW-DF2": 0.09, "r²SCAN+rVV10": 0.15, "optB88-vdW": 0.08, "RPBE": 0.11}}, "top_above_the_free_molecule_eV": {"covered": {"rev-vdW-DF2": -0.92, "r²SCAN+rVV10": -0.83, "optB88-vdW": -0.96, "RPBE": -0.02, "range": "0.94 eV, 138% of their mean size (0.13 eV without RPBE)", "signs": "too near zero to tell"}, "clean": {"rev-vdW-DF2": -1.61, "r²SCAN+rVV10": -1.56, "optB88-vdW": -1.66, "RPBE": -0.81}}, "top_above_the_products_eV": {"covered": {"rev-vdW-DF2": 2.4, "r²SCAN+rVV10": 2.73, "optB88-vdW": 2.33, "RPBE": 2.21, "range": "0.52 eV, 22% of their mean size (0.40 eV without RPBE)"}, "clean": {"rev-vdW-DF2": 2.81, "r²SCAN+rVV10": 3.08, "optB88-vdW": 2.8, "RPBE": 2.69}}, "reaction_energy_eV": {"covered": {"rev-vdW-DF2": -1.97, "r²SCAN+rVV10": -2.17, "optB88-vdW": -1.94, "RPBE": -1.77, "range": "0.40 eV, 20% of their mean size (0.23 eV without RPBE)", "signs": "agree"}, "clean": {"rev-vdW-DF2": -2.72, "r²SCAN+rVV10": -2.93, "optB88-vdW": -2.72, "RPBE": -2.58}}, "rise_of_the_top_from_the_clean_face_eV": {"rev-vdW-DF2": 0.69, "r²SCAN+rVV10": 0.73, "optB88-vdW": 0.69, "RPBE": 0.79, "range": "0.10 eV, 14% of their mean size (0.04 eV without RPBE)", "signs": "agree"}, "rates": {"about": "By transition-state theory, at kT/h over the highest in free energy of the top and the two sides, with no tunnelling, diffusion or count of equivalent paths. Where two fragments meet, a constant is per site, and is to be multiplied by both coverages. The adsorbate's atoms vibrate harmonically on a rigid slab, with imaginary modes and those under 50 cm⁻¹ raised to that, which understates the entropy of what is loosely bound. They leave out the layer's own vibrations and the entropy of its arrangements.", "°C": [200, 300, 400], "forward": {"rev-vdW-DF2_zero_point_change_to_the_top_eV": -0.03, "rev-vdW-DF2_prefactor_over_the_top_at_300_°C_per_s": "7.5e+12", "log10_rate_constant_per_s": {"rev-vdW-DF2": [8.7, 9.5, 10.0], "r²SCAN+rVV10": [7.3, 8.3, 9.0], "optB88-vdW": [9.0, 9.7, 10.2], "RPBE": [8.6, 9.4, 9.9], "range": [1.7, 1.4, 1.2], "range_without_RPBE": [1.7, 1.4, 1.2]}}, "backward": {"rev-vdW-DF2_zero_point_change_to_the_top_eV": -0.05, "rev-vdW-DF2_prefactor_over_the_top_at_300_°C_per_s": "1.7e+13", "log10_rate_constant_per_s": {"rev-vdW-DF2": [-11.9, -7.4, -4.3], "r²SCAN+rVV10": [-15.5, -10.4, -6.8], "optB88-vdW": [-11.2, -6.9, -3.9], "RPBE": [-9.8, -5.8, -2.9], "range": [5.7, 4.6, 3.9], "range_without_RPBE": [4.3, 3.5, 2.9]}}, "from_the_gas": {"about": "Of an ideal gas that is trapped at every collision, and then either leaves or takes this step, on 15 sites a nm². It assumes a free way to where the path begins, which may be a ready hole in the layer, so the real chance may be orders of magnitude lower.", "collisions_per_site_and_s_at_10_Pa": [14000.0, 13000.0, 12000.0], "log10_chance_per_collision_if_the_way_in_is_free": {"rev-vdW-DF2": [0.0, 0.0, 0.0], "r²SCAN+rVV10": [0.0, 0.0, 0.0], "optB88-vdW": [0.0, 0.0, 0.0], "RPBE": [-4.1, -4.0, -4.0], "range": [4.1, 4.0, 4.0], "range_without_RPBE": [0.0, 0.0, 0.0]}}}, "in_rev-vdW-DF2": {"apart": {"O2*": "O to 1 Rh; O to 2 Rh", "O*": "O to 3 Rh"}, "along_the_path": {"before": {"eV_against_the_top_on_the_structures_mesh": -0.27, "parting_O1–O2_Å": 1.38, "bonded": "O to 1 Rh; O to 2 Rh"}, "top": {"eV_against_the_top_on_the_structures_mesh": 0.0, "parting_O1–O2_Å": 1.75, "bonded": "O to 1 Rh; O to 2 Rh"}, "after": {"eV_against_the_top_on_the_structures_mesh": -0.85, "parting_O1–O2_Å": 3.18, "bonded": "O to 1 Rh; O to 3 Rh"}}, "at_the_top": {"bonds_to_the_slab_Å": {"O1–Rh(s)": [1.83], "O2–Rh(s)": [1.99, 2.0]}, "bader_charge_e": -0.84, "bader_charges_e": {"O1": -0.39, "O2": -0.45}, "work_function_eV": {"the_layer_alone": 6.18, "with_it": 6.47}, "wavenumbers_cm-1": "378i 207 251 351 490 587", "to_the_nearest_spectators_Å": ["O2–O(l) 2.86", "O2–O(l) 2.87", "O2–O(l) 3.43"], "structure_Å": "O1 0.00 0.00 1.68; O2 0.02 1.74 1.50; Rh(s) 0.00 -0.46 -0.10; Rh(s) -1.29 1.91 0.01; Rh(s) 1.33 1.88 -0.01; O(l) -2.71 0.99 1.10; O(l) 2.78 1.04 1.13; O(l) 1.34 4.89 1.13"}}, "doubts": ["The barrier to getting through the layer from the gas has no estimate here, and may be what limits this step.", "Some of these results are doubtful; see the notes after them."], "notes_on_the_results": {"doubts": ["In rev-vdW-DF2 1 of 3 starts of O2* on the clean face didn't stay as they were. The lowest of those became 2 O*, 2.59 eV below the given state, which may be short-lived."]}, "run_times": ["a search for a fragment's layers with the learned potential PET-MAD (84 atoms): 712 s on 16 vCPUs (AMD EPYC).", "anneals by molecular dynamics, and relaxations with a learned potential, and not DFT (70 atoms): 103 s on one shared H100.", "relaxations with a learned potential, and not DFT (70 atoms): 1 s on one shared H100.", "rev-vdW-DF2 relaxation of a slab in our DFT code, 4 runs (70 atoms): 34 to 56 s each on 16 vCPUs (AMD EPYC).", "rev-vdW-DF2 single point on a slab in our DFT code, with a search for lower electronic states, 3 runs (70 to 72 atoms): 15 to 260 s each on 16 vCPUs (AMD EPYC).", "a search for a fragment's poses with the learned potential PET-MAD (66 atoms): 126 s on 16 vCPUs (AMD EPYC).", "a search for a step's saddles with the learned potential PET-MAD, 2 runs (66 to 72 atoms): 215 to 527 s each on 16 vCPUs (AMD EPYC).", "a search for a fragment's poses among spectators with the learned potential PET-MAD (72 atoms): 99 s on 16 vCPUs (AMD EPYC).", "rev-vdW-DF2 search for a saddle and its ends in our DFT code, with the learned potential PET-MAD choosing the steps (72 atoms): 612 s on 16 vCPUs (AMD EPYC).", "r²SCAN+rVV10 single point on a slab in our DFT code, with a search for lower electronic states, 2 runs (70 to 72 atoms): 126 to 150 s each on 16 vCPUs (AMD EPYC).", "optB88-vdW single point on a slab in our DFT code, with a search for lower electronic states, 2 runs (70 to 72 atoms): 53 to 65 s each on 16 vCPUs (AMD EPYC, Intel Xeon).", "RPBE single point on a slab in our DFT code, with a search for lower electronic states, 2 runs (70 to 72 atoms): 28 to 32 s each on 16 vCPUs (AMD EPYC).", "rev-vdW-DF2 force constants of an adsorbate by finite differences in our DFT code (72 atoms): 174 s on 16 vCPUs (AMD EPYC)."]}